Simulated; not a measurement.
{"formula": "Mn", "space_group": "Cmcm", "property": "magnetic moments under pressure", "method": {"name": "r²SCAN, from cells of slightly less and more volume with the shape and atoms relaxed, at 0 K", "program": "dft", "known_error": "In our tests of r²SCAN on three strongly magnetic metals, the net moment's fall with pressure was within 12% of the measured one in two of them, but three times too small in YFe₂, and in 29 crystals whose d ln m/d ln V was 1 or more, another meta-GGA found no magnetic order in half, and typically differed by a factor of two in the rest."}, "notes": ["r²SCAN can give V, Cr or Mn moments that are too large, or that the real metal lacks, and may then make it far too soft. In one test, on ten metals in which a third or more of the atoms were of those elements and had at least 1 μB, three bulk moduli were 24 to 43% below the measured ones, and the rest within 18%.", "The remaining notes are on the crystal's structure and ground state.", "r²SCAN can give a metal moments that are too large, or that the real one lacks, and can choose the wrong order.", "r²SCAN's large moments on Mn made several metals' volumes over 5% too large in our tests."], "values": {"log_moment_slope_with_log_volume": 0.65, "hydrostatic_bulk_modulus_GPa": 70.7}, "measured": ["Measured on Mn (I-43m): bulk modulus 123.56 GPa (298 K).", "Measured on Mn (I-43m): bulk modulus 119 GPa (298 K).", "Measured on Mn (α, I-43m): bulk modulus 120 GPa."], "structure": {"cell": {"a": 2.822, "b": 4.683, "c": 4.443}, "sites": [["Mn", "4c", 0, 0.1907, 0.25]], "relaxed_in": "r²SCAN", "starting_structure": "a calculated one from the Alexandria database"}, "ground_state": {"method": "r²SCAN", "program": "dft", "energy_above_hull_meV_per_atom": 0, "magnetic_order": "antiferromagnetic"}, "notes_on_the_results": {"notes": ["With 2% less and more volume (steps of 0.02 in ln V), and the shape and atoms relaxed, in the same magnetic order, the pressure changes by +1.49 and −1.34 GPa, which is a bulk modulus of 70.7 GPa. Each 1% of volume changes a by 0.42%, b by 0.25% and c by 0.33%.", "The integral of the spin density's size, which is 3.99 μB per atom, changes by −1.32% when squeezed and by +1.28% when stretched, so d ln m/d ln V is 0.65.", "The remaining notes are on the crystal's structure and ground state.", "The crystal's relaxation began in space group P6_3/mmc with 2 atoms in the primitive cell, and didn't keep that symmetry."]}, "run_times": {"this_property": ["r²SCAN relaxation in a fixed cell, 8 runs (4 atoms, 3,520 k-points, spin-polarised): from 8 s (1 step) to 21 s (3 steps) on 16 vCPUs (AMD EPYC), summing to 1.8 min."]}}